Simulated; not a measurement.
{"formula": "AgIn2Ga2", "space_group": "P4/mbm", "property": "plasma frequency and Fermi velocity", "method": {"name": "r²SCAN", "program": "The DFT code and BoltzTraP2 26.3.1", "known_error": "In our tests on 28 metals, its plasma frequencies missed the measured ones by 13% in the median and were mostly too high, most of all in the magnets Fe and FeSn, at 1.7 and 2.6 times the measured."}, "notes": ["BoltzTraP2 interpolated the bands from 1575 irreducible k-points. The sums over the Fermi surface are at 300 K, without spin–orbit coupling. The plasma frequency is Drude's, unscreened. All electrons are taken to have one mean free path λ, which isn't calculated. Correlations that make electrons heavier are left out."], "values": {"plasma_frequency_eV": 7.48, "rms_fermi_velocity_1e5_m_per_s": 10.8, "resistivity_times_mean_free_path_1e-16_ohm_m2": 10.2, "lowest_plasma_frequency_eV": 7.0, "highest_plasma_frequency_eV": 8.36, "resistivity_times_mean_free_path_along_best_axis_1e-16_ohm_m2": 8.3, "resistivity_times_mean_free_path_along_worst_axis_1e-16_ohm_m2": 11.5}, "structure": {"cell": {"a": 6.947, "c": 4.428}, "sites": [["Ag", "2a", 0, 0, 0], ["In", "4h", 0.1768, 0.6768, 0.5], ["Ga", "4g", 0.3666, 0.8666, 0]], "relaxed_in": "r²SCAN", "starting_structure": "a calculated one from the Alexandria database"}, "ground_state": {"method": "r²SCAN", "program": "dft", "energy_above_hull_meV_per_atom": 123, "magnetic_order": "none"}, "notes_on_the_results": {"notes": ["The plasma frequency is 7.00 eV in the ab plane and 8.36 along c, with a root mean square of 7.48. On their own k-mesh, these sums have 0.39 states per eV and atom at the Fermi level.", "The resistivity times λ is 11.5 × 10⁻¹⁶ Ω m² in the ab plane and 8.30 along c, with a harmonic mean of 10.2."]}, "run_times": {"this_property": ["r²SCAN single point with band energies (10 atoms, 192 k-points, bands at 48 k-points): 18 s on 4 vCPUs (Intel Xeon).", "r²SCAN single point with band energies, 8 runs (10 atoms, 192 k-points): from 6 s (bands at 110 k-points) to 39 s (bands at 1,575 k-points) on 16 vCPUs (Intel Xeon), summing to 2.5 min.", "BoltzTraP2, band interpolation and Boltzmann transport, 5 runs (10 atoms): from 11 s (7 bands, 48 irreducible k-points) to 34 s (8 bands, 1,575 irreducible k-points) on 4 vCPUs (Intel Xeon), summing to 1.7 min.", "Together these used 49 vCPU-minutes."]}}